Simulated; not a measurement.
{"formula": "Sb2C4O5F12", "space_group": "C2/c", "property": "relaxed structure and formation energy", "method": {"name": "r²SCAN+rVV10", "program": "dft", "known_error": "On crystals of molecules or chains in our tests, it missed measured formation enthalpies by 0.07 eV per atom and volumes by 3% on average; but in 131 F-rich crystals, r²SCAN+rVV10, mostly without a U, made every volume smaller than the measured one, by 6% on average. Its competing phases and elements may have used any of our builds. Put on one zero, their energies agreed within 0.13 meV per atom in nine of ten, but about one magnetic run in fifty ended in another state."}, "notes": ["The values with spin–orbit coupling rest on a further run, with no atom moved. All the others leave it out.", "The hull is built from a list of measured and predicted phases of these elements, in the same method. Most of those were relaxed by a learned potential and then loosely by DFT, which in a few left the potential's cell as it was.", "The cohesive energy is relative to free atoms, and not to free molecules.", "A label such as C1 counts that element's sites, in the structure's order.", "Our list of phases has no other structure of this formula, so none was compared.", "In a crystal of molecules, the gap in r²SCAN+rVV10 was typically 35 to 45% narrower than by G₀W₀ in our tests."], "structure": {"cell": {"a": 12.261, "b": 13.431, "c": 9.004, "beta": 123.08}, "sites": [["Sb", "8f", 0.0293, 0.1872, 0.4602], ["C", "8f", 0.1755, 0.0614, 0.3371], ["C", "8f", 0.2031, 0.4926, 0.0797], ["O", "4e", 0, 0.2492, 0.25], ["O", "8f", 0.1354, 0.0983, 0.1879], ["O", "8f", 0.1322, 0.0731, 0.4343], ["F", "8f", 0.0539, 0.1065, 0.646], ["F", "8f", 0.0684, 0.2786, 0.0054], ["F", "8f", 0.1007, 0.454, 0.4572], ["F", "8f", 0.189, 0.2518, 0.6082], ["F", "8f", 0.1805, 0.461, 0.1995], ["F", "8f", 0.2199, 0.4163, 0.0015]], "relaxed_in": "r²SCAN+rVV10", "before_relaxation": {"source": "a measured one from the Crystallography Open Database", "space_group": "C2/c", "cell": {"a": 12.332, "b": 13.867, "c": 9.443, "beta": 122.75}, "sites": [["Sb", "8f", 0.02, 0.1864, 0.4452], ["C", "8f", 0.176, 0.065, 0.35], ["C", "8f", 0.206, 0.498, 0.078], ["O", "4e", 0, 0.243, 0.25], ["O", "8f", 0.134, 0.095, 0.203], ["O", "8f", 0.138, 0.082, 0.4435], ["F", "8f", 0.037, 0.11, 0.618], ["F", "8f", 0.09, 0.268, 0.046], ["F", "8f", 0.11, 0.461, 0.447], ["F", "8f", 0.168, 0.256, 0.588], ["F", "8f", 0.18, 0.474, 0.183], ["F", "8f", 0.232, 0.42, 0.024]]}}, "values": {"formation_energy_eV_per_atom": -1.816, "energy_above_hull_meV_per_atom": 175, "cohesive_energy_eV_per_atom": 4.48, "band_gap_eV": 4.93, "gap_is_direct": false, "least_direct_gap_eV": 4.96, "density_g_per_cm3": 3.21, "volume_Å3_per_atom": 13.51, "magnetic_order": "none", "formation_energy_with_spin_orbit_eV_per_atom": -1.812, "band_gap_with_spin_orbit_eV": 4.93, "least_direct_gap_with_spin_orbit_eV": 4.97, "dimensions_of_bonding": 0, "is_polar": false, "nearest_neighbours_Å": {"C–O": 1.25, "C–F": 1.32, "Sb–F": 1.85, "Sb–O": 1.91}, "neighbours": {"Sb": "3 F (1 at 1.85 and 2 at 1.87 Å) and 3 O (1 at 1.91 and 2 at 2.08 Å) [SbF₃O₃ octahedron, angles 82 to 95°]", "C1": "2 O at 1.25 and 1.26 Å (129° apart) and 1 C at 1.55 Å", "C2": "3 F (2 at 1.32 and 1 at 1.34 Å) and 1 C at 1.55 Å", "O1": "2 Sb at 1.91 Å (128° apart)", "O2 and O3": "1 C at 1.25 to 1.26 Å and 1 Sb at 2.08 Å (C–O–Sb 126 to 133°)", "F1, F2 and F4": "1 Sb at 1.85 to 1.87 Å", "F3, F5 and F6": "1 C at 1.32 to 1.34 Å"}, "shortest_distances_of_other_pairs_Å": {"Sb–Sb": 3.45}, "lowest_mixture_of_other_formulas": [{"formula": "Sb2F7", "space_group": "P2_1/m", "share_of_atoms": 0.391, "formation_energy_eV_per_atom": -2.521, "structure_is_from": "the Materials Project"}, {"formula": "CO2", "space_group": "Pa-3", "share_of_atoms": 0.326, "formation_energy_eV_per_atom": -1.384, "structure_is_from": "the Materials Project"}, {"formula": "CF4", "space_group": "C2/c", "share_of_atoms": 0.272, "formation_energy_eV_per_atom": -2.036, "structure_is_from": "the Materials Project"}, {"formula": "C", "share_of_atoms": 0.011}], "energy_above_that_mixture_meV_per_atom": 175}, "measured": ["Measured at an unlisted temperature: a = 12.332 Å, b = 13.867 Å, c = 9.443 Å and β = 122.75° (Marsh, Acta Crystallographica B, 1997; COD 2101777). The relaxed volume is 8.5% smaller. In the measured cell, the relaxed fractional coordinates put the farthest atom 0.36 Å from its measured place. One C atom's 3 nearest F in the measured crystal lie at a mean of 1.28 Å, and in the relaxed one the same atoms lie at a mean of 1.33 Å. Either the calculation or the measurement may be at fault, since published coordinates are often much less sure than the cell.", "Measured: volume 14.76 Å³/atom (diffraction)."], "notes_on_the_results": {"notes": ["DFT reaches this structure both by itself and after a learned potential has taken the relaxation's first steps. No distortion of lower symmetry was looked for, except any that an order of spins or orbitals brings, so the crystal may be unstable against one.", "Its volume ends 9% smaller than in the measured structure from which it began. The calculation leaves out thermal and zero-point expansion.", "Through its 3 O and 3 F, Sb shares a corner with 1 Sb (Sb–O–Sb 128°). That count leaves out C.", "The strongest bonds, judged by their lengths, form separate Sb₂C₄O₅F₁₂ groups, and the shortest contact between those is F–F at 2.63 Å.", "The formation energy is relative to rhombohedral Sb, graphite, O₂ molecules and F₂ molecules.", "The relaxed crystal is itself among the listed phases, and the Materials Project or the COD lists a sample in its space group.", "No moments survive from a start with parallel spins.", "The band gap is indirect, from the zone-boundary point k = (0.5, 0.5, 0) to Γ. The least direct gap lies at Γ. Here k is in the reciprocal axes of the conventional cell."]}, "run_times": {"relaxation_and_ground_state": ["The learned potential PET-MAD, first guess at the structure, which DFT may not use (46 atoms): 19 s on 4 vCPUs (Intel Xeon).", "r²SCAN+rVV10 single point, 3 runs (46 atoms): from 15 s (12 k-points) to 32 s (16 k-points, spin-polarised) on 16 vCPUs (Intel Xeon), summing to 74 s.", "r²SCAN+rVV10 relaxation, 4 runs (46 atoms): from 13 s (12 k-points, 4 steps) to 43 s (16 k-points, 10 steps) on 16 vCPUs (Intel Xeon), summing to 1.7 min.", "r²SCAN+rVV10 single point with band energies, 2 runs (46 atoms, 16 k-points): 17 s (bands at 15 k-points) and 41 s (bands at 45 k-points) on 16 vCPUs (Intel Xeon).", "r²SCAN+rVV10+SOC single point with band energies (46 atoms, 12 k-points, bands at 12 k-points): 39 s on 16 vCPUs (Intel Xeon).", "Together these used 74 vCPU-minutes."]}}